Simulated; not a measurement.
{"material": "amorphous SiO₂/largely crystalline HfO₂ with an oxide layer of 75% Rb and 25% Mg", "family": "dipole layers between amorphous silica and largely crystalline hafnia", "design": {"dopant": "Rb", "codopant": "Mg", "share": 25}, "added_cations_1e14_per_cm2": {"Mg": 1.81, "Rb": 5.44}, "method": "Learned potentials made this structure. NEP89 quenched the two films, and PET-MAD relaxed them, and then, with every mass set to 25 u, melted the middle of the stack at 5000 K, held it at 3200 K for 4.5 ps, cooled it to 1400 K in 9 ps and then to 100 K, and relaxed it. r²SCAN at 500 eV (PAW, Γ point, dipole correction) then relaxed it for up to 12 steps, towards 0.12 eV/Å. Atoms tagged 0 stayed where the potentials put them, and those tagged 2 moved as one body. The undoped stacks' and crystalline oxides' values were calculated beforehand in the DFT code, with the same PAW files. A threshold shift is the vacuum step of a blank, which is the same stack with a layer of HfO₂, less this stack's.", "check_against_measurements": "This method missed its check: for six elements, differences between mean shifts were 0.32 V off, where 0.25 was allowed and predicting no change gives 0.44. That supports a large change's direction, and not its size. The other quantities are unchecked. No measured shift was compared for Rb.", "limits": "There is no silicon channel, gate metal or fixed charge, and the layer was put at the interface by hand. The potentials have no explicit long-range electrostatics. PET-MAD's energies favour large dipoles more than r²SCAN's do, so it probably exaggerates differences between layers. The slab's free faces can set its gap. The melt's height is fixed by an assumed volume for each oxide, which the added thickness mostly repeats.", "note": "This is one small glass. Its step scatters from glass to glass by 0.6 to 1.2 V, depending on the layer, so only the mean of many is a prediction. A state's shares are as the DFT code divides it among the atoms, and another division would give other shares.", "zero_of_the_shifts": "The blank only adds HfO₂ to HfO₂, which should shift nothing, yet its vacuum step lies 0.26 ± 0.05 V from that of the stack with no layer, for an unknown cause. So the zero of these shifts is unsure by about that much, and those from the blank were mostly more negative than the measured ones.", "threshold_shift_of_all_cells_V": {"mean": -1.719, "standard_error": 0.12, "cells": 122, "mean_from_the_stack_with_no_layer": -1.463}, "r2SCAN": {"vacuum_step_hafnia_less_silica_eV": -0.239, "slab_gap_eV": 3.2, "highest_filled_state_shares": {"Si": 0.0, "O": 0.95, "Hf": 0.05, "Rb": 0.0, "Mg": 0.0}, "lowest_empty_state_shares": {"Si": 0.0, "O": 0.38, "Hf": 0.62, "Rb": 0.0, "Mg": 0.0}, "threshold_shift_V": -0.921, "largest_force_left_eV_per_angstrom": 0.088, "dopants": {"Mg": {"effective_coordination_number": 4.56, "oxygen_bond_angstrom": 2.048, "share_of_its_oxygens_on_Si": 0.2, "share_of_its_oxygens_on_Hf": 0.8}, "Rb": {"effective_coordination_number": 6.21, "oxygen_bond_angstrom": 2.973, "share_of_its_oxygens_on_Si": 0.56, "share_of_its_oxygens_on_Hf": 0.44}}, "Si_O_Si_bridges": 46, "oxygens_on_one_Si": 4, "O_O_bonds": 0}, "structure_from_the_learned_potentials": {"cell_angstrom": [10.5, 10.5, 30.0], "elements": "Si Si O O Si O Si O Si Si O O O O O O Si O O Si O O Si O O O O O Si O O O O Si O O Si Si O O Si O Si Si O O Si Si O O O O O O Si O O O O O O O Si O O Si O Si Si O O Si O O O O O O Hf O Hf O O O Hf O O O O O O O Hf O O Hf O O O Hf O Hf Hf Hf Hf O Hf O Hf Hf O Hf O O O O O Hf O O Hf Hf O O Hf Hf O O O O O O O O O Hf Hf O O O Hf O Hf Hf Rb Rb O Mg O Rb O Rb O Mg O Rb Rb", "tags": "0101000011100001110111100100111111100110000111000101011000111001111011102221111221112111112212221111212212212112212121122121211112111222112111121111111111111", "positions_angstrom": [[4.026, 0.804, 6.456], [7.886, 4.179, 12.103], [7.85, 9.579, 5.61], [7.155, 7.476, 10.136], [6.425, 9.243, 6.367], [7.815, 1.216, 8.823], [9.622, 6.257, 6.285], [5.628, 2.714, 9.103], [4.224, 9.407, 13.058], [2.716, 2.668, 11.107], [0.774, 5.674, 12.044], [0.784, 2.546, 5.765], [5.471, 4.987, 5.816], [0.204, 5.222, 5.584], [9.85, 6.064, 7.903], [4.518, 7.663, 9.478], [6.898, 2.006, 9.965], [2.28, 9.581, 9.525], [6.724, 6.075, 7.877], [5.971, 6.713, 9.311], [10.335, 4.357, 9.99], [3.484, 3.862, 10.37], [0.196, 4.214, 11.571], [9.876, 7.841, 5.938], [8.093, 5.905, 5.775], [5.779, 9.838, 13.268], [2.8, 4.302, 5.704], [1.184, 4.244, 7.777], [8.36, 8.202, 10.961], [6.612, 0.794, 11.096], [1.308, 6.419, 9.525], [2.142, 1.664, 9.952], [6.973, 3.587, 13.336], [4.745, 4.062, 9.381], [5.549, 5.313, 10.008], [3.598, 0.368, 7.989], [8.024, 10.09, 8.733], [0.887, 6.93, 11.017], [3.912, 8.122, 13.918], [4.524, 2.376, 6.299], [1.084, 0.961, 6.068], [5.212, 10.276, 5.983], [9.383, 9.387, 6.179], [7.026, 10.469, 12.463], [9.464, 3.709, 12.465], [3.712, 2.054, 12.19], [1.238, 4.073, 6.165], [2.177, 0.593, 8.778], [4.113, 4.438, 7.956], [5.27, 1.9, 14.351], [6.049, 7.687, 5.969], [4.111, 9.403, 11.432], [2.629, 0.649, 5.587], [8.565, 9.578, 10.124], [6.886, 2.292, 14.337], [6.734, 9.429, 7.969], [9.28, 9.691, 7.784], [1.032, 0.646, 7.655], [7.567, 3.233, 10.767], [1.367, 3.142, 11.849], [9.915, 7.665, 11.074], [10.432, 10.447, 5.486], [4.257, 4.004, 6.399], [7.681, 1.023, 13.532], [7.838, 5.742, 12.042], [3.328, 8.558, 10.295], [2.204, 7.817, 11.307], [0.467, 5.274, 8.797], [3.694, 1.748, 13.827], [7.925, 9.043, 12.336], [3.344, 0.118, 13.75], [6.55, 6.152, 6.282], [5.501, 9.755, 23.702], [7.967, 8.336, 22.359], [2.952, 9.879, 23.815], [1.227, 1.325, 18.149], [0.914, 7.79, 17.983], [0.155, 1.061, 21.758], [2.563, 2.987, 18.613], [10.474, 9.906, 23.858], [9.803, 1.332, 23.505], [3.727, 1.373, 18.015], [0.247, 8.223, 21.826], [1.264, 4.663, 18.113], [9.57, 4.669, 23.372], [1.761, 9.651, 16.445], [6.367, 1.001, 17.929], [6.794, 8.344, 18.21], [6.367, 5.142, 17.819], [0.187, 4.808, 21.723], [3.063, 6.536, 23.743], [7.991, 4.484, 22.188], [5.236, 1.343, 19.627], [0.566, 2.995, 23.652], [8.436, 6.362, 23.833], [6.723, 9.94, 22.132], [6.352, 3.052, 19.562], [0.472, 8.092, 14.614], [5.4, 4.912, 21.736], [2.66, 6.401, 18.09], [5.531, 1.28, 21.896], [2.628, 10.132, 18.228], [4.206, 8.218, 23.253], [1.896, 2.991, 22.126], [7.828, 10.244, 18.304], [2.719, 8.245, 21.839], [1.608, 9.942, 22.209], [7.478, 2.62, 15.771], [4.258, 1.032, 23.506], [10.464, 1.073, 19.631], [1.413, 6.452, 20.072], [9.628, 8.011, 23.41], [0.376, 6.422, 23.714], [6.716, 6.395, 20.153], [2.796, 4.783, 21.898], [8.874, 4.484, 18.484], [5.784, 1.722, 24.514], [10.453, 4.856, 19.598], [9.332, 6.662, 19.76], [8.654, 2.942, 24.214], [6.932, 6.31, 22.315], [7.838, 6.35, 18.304], [8.042, 0.852, 22.784], [0.959, 2.964, 20.126], [4.326, 4.919, 23.407], [5.175, 8.267, 19.509], [8.938, 9.91, 16.631], [5.422, 8.288, 21.592], [8.878, 1.596, 18.645], [3.482, 2.996, 23.576], [1.429, 9.911, 19.999], [9.415, 9.718, 19.545], [3.769, 4.535, 18.112], [5.554, 6.748, 23.69], [2.736, 1.127, 21.984], [1.689, 6.446, 22.145], [5.293, 4.776, 19.597], [4.172, 10.037, 19.739], [6.014, 4.275, 24.194], [3.763, 2.903, 20.174], [10.309, 8.497, 16.372], [3.685, 8.367, 17.956], [0.143, 8.134, 19.75], [6.843, 2.789, 23.274], [10.45, 1.634, 15.705], [5.275, 9.994, 16.022], [6.722, 10.24, 20.153], [2.423, 8.118, 15.176], [8.965, 7.012, 16.738], [0.575, 10.109, 12.471], [4.143, 6.546, 19.592], [0.505, 5.136, 15.044], [2.671, 6.463, 16.168], [7.522, 2.985, 17.872], [2.68, 2.576, 14.681], [7.188, 7.046, 14.302], [4.631, 4.592, 15.511]]}, "structure_after_r2SCAN": {"cell_angstrom": [10.5, 10.5, 30.0], "elements": "Si Si O O Si O Si O Si Si O O O O O O Si O O Si O O Si O O O O O Si O O O O Si O O Si Si O O Si O Si Si O O Si Si O O O O O O Si O O O O O O O Si O O Si O Si Si O O Si O O O O O O Hf O Hf O O O Hf O O O O O O O Hf O O Hf O O O Hf O Hf Hf Hf Hf O Hf O Hf Hf O Hf O O O O O Hf O O Hf Hf O O Hf Hf O O O O O O O O O Hf Hf O O O Hf O Hf Hf Rb Rb O Mg O Rb O Rb O Mg O Rb Rb", "tags": "0101000011100001110111100100111111100110000111000101011000111001111011102221111221112111112212221111212212212112212121122121211112111222112111121111111111111", "positions_angstrom": [[4.026, 0.804, 6.456], [7.892, 4.129, 12.105], [7.85, 9.579, 5.61], [7.149, 7.454, 10.117], [6.425, 9.243, 6.367], [7.815, 1.216, 8.823], [9.622, 6.257, 6.285], [5.628, 2.714, 9.103], [4.206, 9.34, 12.958], [2.717, 2.656, 11.105], [0.804, 5.649, 12.019], [0.784, 2.546, 5.765], [5.471, 4.987, 5.816], [0.204, 5.222, 5.584], [9.85, 6.064, 7.903], [4.503, 7.636, 9.419], [6.881, 1.98, 9.96], [2.259, 9.558, 9.472], [6.724, 6.075, 7.877], [5.961, 6.697, 9.303], [10.335, 4.348, 9.979], [3.468, 3.853, 10.357], [0.204, 4.201, 11.558], [9.876, 7.841, 5.938], [8.093, 5.905, 5.775], [5.767, 9.743, 13.19], [2.8, 4.302, 5.704], [1.184, 4.244, 7.777], [8.367, 8.164, 10.928], [6.574, 0.734, 11.044], [1.328, 6.405, 9.513], [2.145, 1.651, 9.953], [6.997, 3.511, 13.334], [4.737, 4.055, 9.383], [5.544, 5.302, 10.008], [3.598, 0.368, 7.989], [8.024, 10.09, 8.733], [0.898, 6.913, 11.008], [3.871, 8.025, 13.761], [4.524, 2.376, 6.299], [1.084, 0.961, 6.068], [5.212, 10.276, 5.983], [9.383, 9.387, 6.179], [7.007, 10.392, 12.399], [9.474, 3.677, 12.441], [3.735, 2.045, 12.163], [1.238, 4.073, 6.165], [2.177, 0.593, 8.778], [4.113, 4.438, 7.956], [5.29, 1.786, 14.277], [6.049, 7.687, 5.969], [4.121, 9.4, 11.334], [2.629, 0.649, 5.587], [8.576, 9.552, 10.106], [6.901, 2.168, 14.27], [6.734, 9.429, 7.969], [9.28, 9.691, 7.784], [1.032, 0.646, 7.655], [7.563, 3.183, 10.776], [1.371, 3.127, 11.847], [9.915, 7.62, 11.034], [10.432, 10.447, 5.486], [4.257, 4.004, 6.399], [7.698, 0.939, 13.435], [7.831, 5.689, 12.024], [3.313, 8.541, 10.236], [2.206, 7.816, 11.276], [0.467, 5.274, 8.797], [3.706, 1.668, 13.783], [7.932, 8.989, 12.297], [3.344, 0.053, 13.655], [6.55, 6.152, 6.282], [5.462, 9.313, 23.496], [7.928, 7.894, 22.153], [2.912, 9.436, 23.609], [1.208, 0.891, 17.956], [0.92, 7.374, 17.772], [0.11, 0.64, 21.545], [2.559, 2.568, 18.384], [10.435, 9.464, 23.652], [9.764, 0.89, 23.299], [3.719, 0.949, 17.807], [0.204, 7.774, 21.614], [1.243, 4.248, 17.879], [9.531, 4.227, 23.166], [1.726, 9.273, 16.257], [6.366, 0.622, 17.744], [6.773, 7.932, 17.974], [6.358, 4.742, 17.633], [0.148, 4.375, 21.509], [3.023, 6.094, 23.536], [7.952, 4.042, 21.982], [5.218, 0.933, 19.441], [0.527, 2.553, 23.445], [8.396, 5.92, 23.627], [6.683, 9.498, 21.926], [6.328, 2.647, 19.406], [0.431, 7.726, 14.435], [5.368, 4.48, 21.525], [2.653, 5.991, 17.894], [5.491, 0.838, 21.69], [2.608, 9.718, 18.06], [4.167, 7.776, 23.047], [1.857, 2.549, 21.92], [7.803, 9.823, 18.076], [2.68, 7.803, 21.633], [1.568, 9.5, 22.002], [7.525, 2.395, 15.699], [4.219, 0.59, 23.3], [10.447, 0.647, 19.432], [1.399, 6.015, 19.851], [9.589, 7.569, 23.204], [0.336, 5.979, 23.508], [6.69, 5.994, 19.95], [2.757, 4.341, 21.692], [8.863, 4.071, 18.292], [5.744, 1.28, 24.307], [10.451, 4.428, 19.388], [9.317, 6.236, 19.566], [8.614, 2.499, 24.008], [6.893, 5.868, 22.109], [7.832, 5.943, 18.128], [8.002, 0.41, 22.578], [0.948, 2.54, 19.902], [4.286, 4.477, 23.201], [5.164, 7.864, 19.297], [8.864, 9.528, 16.349], [5.372, 7.862, 21.381], [8.863, 1.176, 18.46], [3.443, 2.554, 23.37], [1.399, 9.479, 19.811], [9.424, 9.269, 19.229], [3.762, 4.124, 17.897], [5.515, 6.306, 23.483], [2.697, 0.685, 21.778], [1.65, 6.004, 21.938], [5.27, 4.372, 19.391], [4.145, 9.632, 19.55], [5.975, 3.832, 23.987], [3.728, 2.471, 19.956], [10.3, 8.149, 16.191], [3.684, 7.969, 17.758], [0.13, 7.696, 19.541], [6.804, 2.347, 23.068], [10.264, 1.404, 15.692], [5.157, 9.766, 15.886], [6.705, 9.794, 19.934], [2.399, 7.762, 15.01], [8.98, 6.644, 16.589], [0.534, 10.003, 12.649], [4.123, 6.143, 19.384], [0.516, 4.747, 15.001], [2.683, 6.101, 15.967], [7.495, 2.6, 17.744], [2.694, 2.468, 14.666], [7.218, 7.015, 14.293], [4.726, 4.483, 15.312]]}, "run_times": ["melt and quench of 2 cells with the learned potential PET-MAD, 64 runs (157 atoms): 2,213 to 6,063 s each on 4 vCPUs (AMD EPYC, Intel Xeon).", "r²SCAN relaxation, 122 runs (157 atoms): 121 to 1,077 s each on 16 vCPUs (AMD EPYC, Intel Xeon).", "HSE06 single point, 4 runs (157 atoms): 434 to 821 s each on 16 vCPUs (AMD EPYC, Intel Xeon)."]}